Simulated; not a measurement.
{"formula": "CeCuSb2", "space_group": "P4/nmm", "property": "surface energy and work function", "of": {"face": "(0 0 1)", "terminations": ["2 Sb, with Ce at 2.56 Å beneath it as cut", "Ce, with Sb at 1.03 Å beneath it as cut"]}, "method": {"name": "r²SCAN on a slab", "program": "dft"}, "notes": ["The cut breaks 21.1 Ce–Sb (3.36 to 3.37 Å) bonds per nm², for the two new faces together.", "The slab's two sides differ, so its energy and stress are their means, and any pair of numbers is in the order of the terminations.", "The slab is bare and stoichiometric. A learned potential (PET-OMat) chose its cut and starting positions, from which r²SCAN relaxed it, with its middle held.", "The values leave out spin–orbit coupling.", "The remaining notes are on the crystal's structure and ground state.", "r²SCAN leaves the 4f electron of trivalent Ce at the Fermi level, which can make an insulator a metal. A partly filled 4f shell has several states in r²SCAN, and a calculation can end in one that is up to 0.1 eV per atom above the lowest.", "r²SCAN can give a metal moments that are too large, or that the real one lacks, and can choose the wrong order."], "caution": "Some of these results are doubtful; see the notes after them.", "structure": {"origin_choice": 2, "cell": {"a": 4.358, "c": 10.228}, "sites": [["Ce", "2c", 0.25, 0.25, 0.2495], ["Cu", "2a", 0.75, 0.25, 0], ["Sb", "2b", 0.75, 0.25, 0.5], ["Sb", "2c", 0.25, 0.25, 0.8511]], "relaxed_in": "r²SCAN", "starting_structure": "a calculated one from the Materials Project", "slab": {"atoms": 32, "thickness_A": 20.5, "surface_cell": {"a": 4.36, "b": 8.71, "gamma": 90.0}}}, "values": {"mean_surface_energy_J_per_m2": null, "work_function_eV": null}, "ground_state": {"method": "r²SCAN", "program": "dft", "energy_above_hull_meV_per_atom": 0, "magnetic_order": "antiferromagnetic", "kind_of_order_is_decided_in_this_method": false}, "notes_on_the_results": {"notes": ["Those differ slightly, which adds to the error of any difference between the runs, and can by itself fail a check.", "The slab, or the cell that it's set against, may not have kept the crystal's state of spins and orbitals. So its figures are unreliable, and none is given as a value.", "The remaining notes are on the crystal's structure and ground state.", "The magnetic order is undecided, since the lowest states are too close to rank with confidence.", "An earlier run with moments ended about 31 meV per atom below the ground state that is given, in a state of the electrons that the final runs didn't find again. So the crystal's energy is probably too high by about that, and the differences between its magnetic orders are in doubt."], "on_the_method": {"known_error": "None applies, since it gives no value."}}, "run_times": {"this_property": ["The learned potential PET-OMat, first guess at the structure, which DFT may not use (16 atoms): 9 s on 4 vCPUs (AMD EPYC).", "The learned potential PET-OMat, screening and relaxations of candidate slabs, 3 runs (at most 96 atoms): from 31 s (1 face) to 2.3 min (12 faces) on 16 vCPUs (Intel Xeon), summing to 3.8 min.", "r²SCAN relaxation in a fixed cell (48 atoms, 20 k-points, spin-polarised, cell with vacuum, 7 steps): 13 min on 16 vCPUs (Intel Xeon).", "r²SCAN single point, 2 runs (spin-polarised): 6.1 min (48 atoms, 35 k-points, cell with vacuum) and 6.2 min (16 atoms, 595 k-points) on 16 vCPUs.", "r²SCAN relaxation in a fixed cell, with its SCF unconverged, 2 runs (32 atoms, 45 k-points, spin-polarised, cell with vacuum): 43 min and 71 min (3 steps) on 16 vCPUs (Intel Xeon).", "r²SCAN relaxation in a fixed cell, 2 runs (32 atoms, 45 k-points, spin-polarised, cell with vacuum): 3.1 h (8 steps) and 4.7 h (12 steps) on 32 vCPUs (Intel Xeon).", "r²SCAN relaxation in a fixed cell (32 atoms, 36 k-points, spin-polarised, cell with vacuum, 6 steps): 76 min on 16 vCPUs (Intel Xeon).", "r²SCAN single point, with its SCF unconverged, 3 runs (32 atoms, spin-polarised, cell with vacuum): from 39 min (78 k-points) to 85 min (91 k-points) on 16 vCPUs (Intel Xeon), summing to 3.0 h.", "r²SCAN single point, 3 runs (32 atoms, spin-polarised, cell with vacuum): from 76 min (78 k-points) to 3.4 h (91 k-points) on 32 vCPUs (Intel Xeon), summing to 6.8 h.", "r²SCAN single point, 2 runs (16 atoms, spin-polarised): 9.0 min (637 k-points) and 11 min (624 k-points) on 16 vCPUs (Intel Xeon).", "Together these used 580 vCPU-hours.", "These runs were for 4 cuts of its faces together."]}}